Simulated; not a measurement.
{"fragment": "cyclo[C(CH(CH3)2)CHCHC(CH3)(O)CHCH]", "formula": "C10H14O", "face": "Ru(10-15)", "about": "Part of a network of reactions for the thermal atomic layer deposition of Ru on itself. The slab was cut from the crystal at rev-vdW-DF2's lattice (a = 2.711, c = 4.276 Å), and is 7.2 Å thick, with its lowest 50% of atoms held. It has narrow (0001) terraces, between steps of both close-packed sorts. In rev-vdW-DF2's tests of this slab with Cl, CO and an adatom, a finer k-mesh than the energies' moved an energy of adsorption by up to 0.01 eV (0.6%), a wider cell (where the site was the same) by 0.01 eV (0.6%), and more held layers by 0.13 eV (7.0%), where the percentages are of those energies' mean size.", "method": "Plane-wave PAW DFT. rev-vdW-DF2 made the structures and vibrations, from starts that learned potentials proposed, and r²SCAN+rVV10, optB88-vdW and RPBE are single points on those structures. optB88-vdW is close kin to rev-vdW-DF2, so their agreement shows little, and RPBE has no dispersion, so it binds large fragments too weakly. A star marks what is adsorbed. Each fragment is alone in its cell on a clean face, where a film that grows is crowded and rough. Energies are electronic, with no zero-point energy unless they say so. The slab is Ru100, with its lowest 50 atoms held, in a cell of 1.69 nm² by 25 Å, with a dipole correction. Its k-mesh is 2×2 shifted for structures and 2×2 shifted for energies, which are extrapolated from a Gaussian smearing of 0.2 eV. Each energy had a search for lower electronic states. rev-vdW-DF2's also tested for a magnet, and the other methods have spin only where it found one. Free molecules and solids were relaxed in rev-vdW-DF2 too, in cells and meshes of their own, and each method has one cutoff for them and the slab. Atoms count as bonded within 1.22 times the sum of their covalent radii plus 0.1 Å, and hollows of different stacking aren't told apart. Wavenumbers are with the slab held still, so by the reduced mass the stretch of a bond to one of its atoms is too low, by up to about half where that atom is much the lighter.", "search": "The learned potential PET-MAD relaxed 112 starts, which were made by docking it at random sites. It then tried 96 changes to the lowest. Another learned potential relaxed 144 more starts. DFT relaxed 4 of the proposed structures.", "known_errors": ["Against 9 binding energies of H, O and small molecules on Ru, Rh and Ir, derived from measurements, the mean absolute error was 0.33 eV (29% of the mean size) in rev-vdW-DF2, 0.49 (43%) in r²SCAN+rVV10, 0.33 (29%) in optB88-vdW and 0.29 (25%) in RPBE. In rev-vdW-DF2, all of them were too strong. RPBE's error is mostly that of NH₃ and two alkanes, which it binds too weakly or not at all. In rev-vdW-DF2, 7 differences between them of over 0.2 eV (0.61 on average) were 25% off, and 100% had the right sign. So rev-vdW-DF2 missed our pass mark (0.2 eV and 25%, with differences under 50% off and 85% right in sign). Trends between faces are barely tested. No measured case had a halogen, a precursor or a large ligand, or was on Mo or a compound.", "A random 75 early fragments were searched again, about three times as hard and from another seed. In rev-vdW-DF2 that found a state over 0.1 eV lower (3% of a mean formation energy) in 6 of them, by at most 0.8 eV. The larger ones among them had had about 50 to 65 starts on PET-MAD, where later ones have 112."], "first_starts_that_became_something_else_on_PET-MAD": {"CH3CH(CH3)C(CHCH)CHCHC(CH3)O*": 18, "cyclo[C(CH(CH3)2)CCHC(CH3)(O)CHCH]* + H*": 4, "[CH3][CH]([CH3])[C]1[CH][CH][C]2([CH3])[O][CH]2[CH]1*": 2}, "formation_energy_eV": {"reaction": "10 CH4(g) + H2O(g) → cyclo[C(CH(CH3)2)CHCHC(CH3)(O)CHCH]* + 14 H2(g)", "rev-vdW-DF2": 6.3, "r²SCAN+rVV10": 7.08, "optB88-vdW": 6.33, "RPBE": 10.49, "range": "4.19 eV, 55% of their mean size (0.78 eV without RPBE)", "signs": "agree"}, "in_rev-vdW-DF2": {"bonded": "C to 1 Ru (×5); O to 2 Ru", "bonds_to_the_slab_Å": {"C11–Ru(s)": [2.13], "C12–Ru(s)": [2.44], "C14–Ru(s)": [2.16], "O21–Ru(s)": [2.04, 2.08], "C22–Ru(s)": [2.16], "C24–Ru(s)": [2.51]}, "own_bonds_Å": {"C1–C5": 1.53, "C5–C7": 1.54, "C5–C11": 1.53, "C11–C12": 1.46, "C12–C14": 1.44, "C14–C16": 1.52, "C16–C17": 1.53, "C16–O21": 1.44, "C16–C22": 1.52, "C11–C24": 1.45, "C22–C24": 1.45}, "bader_charge_e": -0.93, "bader_charges_e": {"C1": 0.01, "C5": 0.08, "C7": 0.02, "C11": -0.11, "C12": -0.14, "C14": -0.12, "C16": 0.5, "C17": 0.02, "O21": -1.01, "C22": -0.12, "C24": -0.14}, "work_function_eV": {"clean": 4.87, "with_it": 4.24}, "d_band_centre_of_the_bonded_atoms_when_clean_eV": -1.46, "largest_move_of_a_slab_atom_Å": 0.09, "wavenumbers_cm-1": "36 58 77 92 137 183 188 199 222 232 252 261 290 311 330 358 377 435 484 521 537 543 594 650 691 717 786 797 834 856 864 887 900 908 936 966 1005 1025 1032 1080 1088 1100 1104 1162 1192 1217 1276 1285 1307 1326 1343 1347 1357 1369 1392 1422 1426 1432 1436 1448 1451 2866 2895 2902 2918 2933 2936 2976 2997 3000 3000 3004 3008 3009 3014", "poses_and_their_eV_above_it_on_the_structures_mesh": [["C to 1 Ru (×5); O to 2 Ru", 0.0], ["C to 1 Ru (×5); O to 1 Ru", 0.07], ["C to 1 Ru (×5); O to 2 Ru", 0.08], ["C to 1 Ru (×4); O to 3 Ru", 0.14]], "structure_Å": "C1 0.00 0.00 2.96; H2 -0.59 -0.49 3.75; H3 -0.11 1.09 3.11; H4 -0.45 -0.26 1.99; C5 1.46 -0.44 3.05; H6 1.50 -1.53 2.89; C7 2.05 -0.13 4.44; H8 3.09 -0.48 4.52; H9 2.03 0.95 4.63; H10 1.46 -0.63 5.22; C11 2.37 0.17 1.97; C12 3.60 -0.54 1.64; H13 3.69 -1.57 2.02; C14 4.83 0.14 1.30; H15 5.75 -0.40 1.53; C16 4.92 1.64 1.54; C17 5.48 1.96 2.93; H18 4.81 1.56 3.71; H19 5.58 3.04 3.06; H20 6.47 1.49 3.05; O21 5.83 2.19 0.57; C22 3.57 2.31 1.32; H23 3.57 3.38 1.56; C24 2.37 1.59 1.69; H25 1.53 2.19 2.09; Ru(s) 1.62 -0.18 0.01; Ru(s) 4.21 -0.35 -0.71; Ru(s) 5.46 1.91 -1.45; Ru(s) 7.55 3.03 -0.14; Ru(s) 2.89 2.08 -0.72"}, "run_times": ["a search for a fragment's poses with the learned potential PET-MAD (125 atoms): 856 s on 16 vCPUs (AMD EPYC).", "relaxations with a learned potential, and not DFT (125 atoms): 39 s on one shared H100.", "rev-vdW-DF2 relaxation of a slab, 5 runs (100 to 125 atoms): 60 to 886 s each on 16 vCPUs (AMD EPYC, Intel Xeon).", "rev-vdW-DF2 single point on a slab, with a search for lower electronic states, 4 runs (100 to 125 atoms): 44 to 1,618 s each on 16 vCPUs (AMD EPYC, Intel Xeon).", "r²SCAN+rVV10 single point on a slab, with a search for lower electronic states, 2 runs (100 to 125 atoms): 226 to 535 s each on 16 vCPUs (AMD EPYC).", "optB88-vdW single point on a slab, with a search for lower electronic states, 2 runs (100 to 125 atoms): 54 to 68 s each on 16 vCPUs (AMD EPYC).", "RPBE single point on a slab, with a search for lower electronic states, 2 runs (100 to 125 atoms): 59 to 114 s each on 16 vCPUs (Intel Xeon).", "rev-vdW-DF2 force constants of an adsorbate by finite differences in the DFT code, 5 runs (125 atoms): 1,386 to 3,453 s each on 16 vCPUs (AMD EPYC, Intel Xeon)."]}